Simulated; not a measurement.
{"formula": "Ag3Au", "space_group": "Pmmn", "property": "electric field gradients and quadrupole couplings", "method": {"name": "r²SCAN", "program": "dft", "known_error": "In our tests on 74 crystals, 83 quadrupole couplings of various elements lay typically 10% from the measured ones, and within 25% four times in five, though small ones can be far off."}, "notes": ["Spin–orbit coupling is left out, which can move the gradients at and beside Au. In our tests it moved some heavy elements' by next to nothing, and Bi's in Bi₂Se₃ by over half."], "caution": "Some of these results are doubtful; see the notes after them.", "values": {"sites": null}, "structure": {"origin_choice": 2, "cell": {"a": 4.774, "b": 5.811, "c": 5.013}, "sites": [["Ag", "2a", 0.25, 0.25, 0.1653], ["Ag", "4e", 0.25, 0.5003, 0.6681], ["Au", "2b", 0.25, 0.75, 0.1717]], "relaxed_in": "r²SCAN", "starting_structure": "a calculated one from the Open Quantum Materials Database"}, "ground_state": {"method": "r²SCAN", "program": "dft", "energy_above_hull_meV_per_atom": 8, "magnetic_order": "none"}, "notes_on_the_results": {"notes": ["The gradients are for atoms at rest. Vzz is the tensor's principal value of largest size, in 10²¹ V/m², and η its asymmetry. C_Q is the size of eQVzz/h, for ¹⁹⁷Au, which has spin 3/2 and Q = +547 mb (Stone, IAEA, INDC(NDS)-0833, 2021). A site's number counts its element's sites in the structure's order. None is given as a value, since a gradient at Au didn't settle.", "The gradient at Au didn't settle, since its Vzz of about −0.50 changes by 0.25 on a coarser mesh of k-points.", "Vzz at other sites: Ag1 −1.28, Ag2 +0.99.", "At another element's site that isn't called unsure, a coarser mesh of k-points may change the gradient by up to a quarter, or by 0.04 × 10²¹ V/m² where it is small.", "The remaining notes are on the crystal's structure and ground state.", "The crystal lies 8 meV per atom above another structure of this formula, one from the Materials Project in space group Pm-3m."]}, "run_times": {"this_property": ["r²SCAN single point with electric field gradients, 2 runs (8 atoms, 800 eV cutoff): 22 s (1,296 k-points) and 42 s (2,860 k-points) on 16 vCPUs (AMD EPYC)."]}}